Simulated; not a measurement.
{"formula": "NaYRuH6", "space_group": "F-43m", "property": "point defect", "of": {"defect": "Na vacancy"}, "method": {"name": "DD-RSH-CAM supercell at one k-point, with the atoms held where r²SCAN left them after a search in PBEsol, and corrected for its size", "program": "VASP 6.6.1, with our DFT code for the band gap and the permittivities, and pydefect 0.10.1 for the correction"}, "notes": ["Charges from +1 to −1 were calculated, in a supercell of 72 atoms whose images lie 9.9 Å apart. There, at one mean-value k-point, away from Γ, VASP relaxed eight defect structures with PBEsol, and then, with r²SCAN, the best at each charge that the defect held. A relaxation stops, often at its first step in the second functional, once it is predicted to gain under 4 meV more in the first or 8 meV in the second, and that gain is counted. One that runs out of steps may have up to 50 meV left. The size correction (after Kumagai and Oba) uses a static permittivity of 11.8.", "VASP then ran DD-RSH-CAM on three of the defect's structures and on the perfect cell, with the atoms held. Those are the states that were stable in r²SCAN or might become so, and the hybrid hasn't tested any other charge. The valence-band top is the perfect cell's highest level, moved by r²SCAN's step from its k-point to the true top, and the gap of 5.1 eV is DD-RSH-CAM's by our DFT code. DD-RSH-CAM's share of exact exchange falls from 100% at short range to 20% at long range, which is the inverse of the crystal's electronic permittivity, and is half way between at 0.4 Å. Where a band edge is made of d levels whose shell isn't full, DD-RSH-CAM's gap can be far too wide: by 1 to 3 eV in the monoxides from MnO to NiO (Liu et al., 2020, J. Phys.: Condens. Matter 32, 015502). In our tests it is 0.7 eV too wide in TiO₂, whose shell is empty, and in LiCoO₂, whose cobalt has no moment, it is 6.5 eV where HSE06 gives 4.2.", "Only the nearest neighbours are listed, so longer bonds may be left out.", "The remaining notes are on the crystal's structure and ground state.", "The gap in r²SCAN is typically 20 to 30% too narrow, by our tests."], "caution": "Some of these results are doubtful; see the notes after them.", "values": {"host_band_gap_eV": 5.07, "stable_charges": null, "transition_levels": [{"charges": "+1/-1", "above_valence_band_eV": null, "below_conduction_band_eV": null}]}, "structure": {"cell": {"a": 6.994}, "sites": [["Na", "4a", 0, 0, 0], ["Y", "4b", 0.5, 0.5, 0.5], ["Ru", "4c", 0.25, 0.25, 0.25], ["H", "24g", 0.0075, 0.25, 0.25]], "relaxed_in": "r²SCAN", "starting_structure": "a calculated one, made by putting other elements into a structure from the Materials Project or the Crystallography Open Database and relaxing it with the learned potential PET-OMat"}, "ground_state": {"method": "r²SCAN", "program": "our DFT code", "energy_above_hull_meV_per_atom": 0, "magnetic_order": "none"}, "notes_on_the_results": {"notes": ["The study in r²SCAN has these doubts. At a charge of +1, but for the move of the valence-band top to HSE06's, holes are bound hardly more deeply than in the perfect crystal, if at all, and may lie on the host. So that charge isn't counted. With the Fermi level at the valence-band top, Y on Na's site and a distant vacancy of Y together cost 3.5 eV less, so there this vacancy may turn into such a pair. Whether a charge more positive than −1 is stable isn't known, since that turns on an energy that this method can't give. The hybrid ran only on its structures, so a level beside a charge of +1 isn't settled here either.", "As the Fermi level rises through the gap, the defect's charge seems to go from +1 to −1. (+1/−1) isn't settled, and came out 1.89 eV above the valence-band top and 3.19 eV below the conduction-band bottom. It takes more than one electron at once, but there the charge 0 lies 0.09 eV higher, so near that a negative U isn't shown.", "Counting from the valence-band top, the study from r²SCAN's energies, in HSE06's gap of 3.9 eV, has (+1/−1) at 1.25 eV. That puts (+1/−1) 2.70 eV below HSE06's conduction-band bottom. Not all of that study's levels are settled.", "At a charge of −1, its 12 nearest H (at first 2.47 Å away) move by under 0.05 Å on average. At a charge of +1, one H atom nearby moves 2.3 Å, and then has 1 H at 1.44 Å and 1 Ru at 1.61 Å."], "on_the_method": {"known_error": "This sort of defect wasn't checked systematically, but donors' levels deeper than 0.1 eV were 0.4 eV from measured ones on average, and anion vacancies' 0.2 eV."}}, "run_times": {"this_property": ["Our DFT code, r²SCAN DFPT permittivity and Born charges with their ground state (9 atoms, 6×6×6 k-mesh, further k-points of its own for the field's response): 5 s on 4 vCPUs (AMD EPYC).", "Our DFT code, RPA@r²SCAN dielectric matrix at one q-point with its ground state (9 atoms, 2×2×2 k-mesh, 768 empty bands, 150 eV screening cutoff): 12 s on 4 vCPUs (Intel Xeon).", "Our DFT code, DD-RSH-CAM single point (9 atoms, 5×5×5 k-mesh): 11 s on 16 vCPUs (Intel Xeon).", "Our DFT code, DD-RSH-CAM's screened stand-in single point with band energies (9 atoms, 5×5×5 k-mesh, bands at 3 k-points): 27 s on 16 vCPUs (Intel Xeon).", "Our DFT code, r²SCAN single point (9 atoms, 5×5×5 k-mesh): 5 s on 4 vCPUs (Intel Xeon).", "Our DFT code, HSE06 single point with band energies (9 atoms, 5×5×5 k-mesh, bands at 3 k-points): 11 s on 16 vCPUs (Intel Xeon).", "Our DFT code, r²SCAN single point with band energies (9 atoms, 6×6×6 k-mesh, bands at 4 k-points): 8 s on 4 vCPUs (Intel Xeon).", "Our DFT code, r²SCAN DFPT Γ-point phonons, permittivity and Born charges with their ground state (9 atoms, 6×6×6 k-mesh, further k-points of its own for the field's response): 20 s on 16 vCPUs (Intel Xeon).", "pydefect, finite-size charge corrections, 9 runs: 2 to 3 s each on 4 vCPUs, summing to 20 s.", "Its runs, timed or not, include those on the perfect crystal, and the semilocal search for the defect's structures."]}}